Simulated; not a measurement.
{"formula": "CoAgAl2", "space_group": "P4/mmm", "property": "magnetic ground state among collinear orders", "method": {"name": "r²SCAN", "program": "dft", "known_error": "On metals of V to Ni other than oxides and halides in our tests, it told rightly whether a magnet has a net moment or is an antiferromagnet in 82 of 96, made strong magnets' net moments 14% too large on average, and gave moments to 13 of 22 that have no magnetic order. Its competing phases and elements may have used any of our builds. Put on one zero, their energies agreed within 0.13 meV per atom in nine of ten, but about one magnetic run in fifty ended in another state."}, "notes": ["The moments are spins alone, and a site's is that within a sphere whose radius is about 0.4 of its atom's shortest bond.", "r²SCAN puts the magnetic metals Cr, Fe and Co too low in energy beside many of their compounds, so one that has been made can seem unstable, most of all where that element is among its competing phases.", "Plain r²SCAN's moments in the antiferromagnetic metals that we tested were about right where the measured ones are large, but 1 to 2 μB too high where those are about 2 μB or less. Plain r²SCAN also gives moments, small or large, to many metals that have no magnetic order."], "caution": "Some of these results are doubtful; see the notes after them.", "structure": {"cell": {"a": 2.887, "c": 6.616}, "sites": [["Co", "1a", 0, 0, 0], ["Ag", "1b", 0, 0, 0.5], ["Al", "2h", 0.5, 0.5, 0.2068]], "relaxed_in": "r²SCAN", "starting_structure": "a calculated one from the Alexandria database"}, "values": {"magnetic_order": "antiferromagnetic", "kind_of_order_is_decided_in_this_method": false, "net_moment_μB_per_formula_unit": 0.0, "site_moments_μB": {"Co": [0.82, -0.82]}, "list_of_orders": [{"order": "the ground state's order (spins opposed in none of the Co–Co pairs at 2.88 Å and all at 6.66 Å)", "energy_meV_per_magnetic_atom": -1.4}, {"order": "spins opposed in none of the Co–Co pairs at 2.88 Å and half at 6.66 Å", "energy_meV_per_magnetic_atom": -0.1}, {"order": "parallel spins", "energy_meV_per_magnetic_atom": 0}, {"order": "spins opposed in 1/4 of the Co–Co pairs at 2.88 Å and all at 6.66 Å", "energy_meV_per_magnetic_atom": 50}]}, "ground_state": {"method": "r²SCAN", "program": "dft", "energy_above_hull_meV_per_atom": 43}, "notes_on_the_results": {"notes": ["By their coarse meshes of k-points, the list's energies can be several meV off.", "The magnetic order is undecided, since the lowest states are too close to rank with confidence. One of them has a net moment of 0.6 μB per formula unit, and the values are for another. Spins are parallel out to 6.45 Å, and opposed in all of the Co–Co pairs at 6.62 Å and in all at 7.22 Å. The spins form alternating (001) layers, 6.6 Å apart.", "This is the lowest state found from ten collinear starts. The list's distances and energies, per Co, are from rougher runs with fewer k-points, on the structure relaxed from parallel spins. With the two compared states relaxed and with the full k-points, this state lies 3.0 meV per Co below parallel spins. The list leaves out further states, from +67 up."]}}